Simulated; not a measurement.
{"formula": "NaCaBe2(BO3)2F", "space_group": "Cc", "property": "surface energy and band edges", "of": {"face": "(0 0 1)", "terminations": ["NaF, with Be at 1.59 Å and 2 O at 1.82 Å beneath it as cut", "Be, with O at 0.17 Å beneath it as cut"]}, "method": {"name": "r²SCAN on a slab", "program": "dft"}, "notes": ["The cut breaks 16.2 Na–O (2.45 to 2.99 Å) and 5.4 Be–F (1.65 Å) bonds per nm², for the two new faces together.", "The slab's two sides differ, so its energy and stress are their means, and any pair of numbers is in the order of the terminations.", "The slab is bare and stoichiometric. A learned potential (PET-OMat) chose its cut.", "The remaining notes are on the crystal's structure and ground state.", "The gap in r²SCAN is typically 20 to 30% too narrow, by our tests."], "caution": "Some of these results are doubtful; see the notes after them.", "structure": {"cell": {"a": 4.625, "b": 8.007, "c": 14.153, "beta": 89.69}, "sites": [["Na", "4a", 0, 0.005, 0], ["Ca", "4a", 0.0119, 0.01, 0.2511], ["Be", "4a", 0.0072, 0.3189, 0.1135], ["Be", "4a", 0.0354, 0.3399, 0.8892], ["B", "4a", 0.0266, 0.3188, 0.3625], ["B", "4a", 0.4896, 0.1529, 0.1399], ["O", "4a", 0.1464, 0.4749, 0.3672], ["O", "4a", 0.1956, 0.1797, 0.3771], ["O", "4a", 0.2407, 0.2035, 0.8386], ["O", "4a", 0.2811, 0.3303, 0.6271], ["O", "4a", 0.3101, 0.2829, 0.1664], ["O", "4a", 0.3665, -0.0032, 0.1314], ["F", "4a", 0.1085, 0.3078, 0.0018]], "relaxed_in": "r²SCAN", "starting_structure": "a measured one from the Crystallography Open Database", "slab": {"atoms": 52, "thickness_A": 28.3, "surface_cell": {"a": 4.62, "b": 4.62, "gamma": 60.0}}}, "values": {"mean_surface_energy_J_per_m2": null, "ionisation_energy_eV": null, "electron_affinity_eV": null}, "ground_state": {"method": "r²SCAN", "program": "dft", "energy_above_hull_meV_per_atom": 13, "magnetic_order": "none"}, "notes_on_the_results": {"notes": ["As cut, the slab has an electric field inside, from a polar cut or from charge that passes between its sides, and it wasn't relaxed. Another termination of this face needn't have one. Such a field tilts a slab's levels, and makes its energy depend on its thickness. So its figures are unreliable, and none is given as a value."], "on_the_method": {"known_error": "None applies, since it gives no value."}}, "run_times": {"this_property": ["The learned potential PET-OMat, first guess at the structure, which DFT may not use (26 atoms): 15 s on 4 vCPUs (AMD EPYC).", "The learned potential PET-OMat, screening and relaxations of candidate slabs, 3 runs: from 3.0 min (at most 128 atoms, 1 face) to 12 min (at most 128 atoms, 13 faces) on 16 vCPUs, summing to 19 min.", "r²SCAN single point, 5 runs (cell with vacuum): from 17 s (78 atoms, 3 k-points) to 56 s (78 atoms, 10 k-points) on 16 vCPUs, summing to 3.4 min.", "r²SCAN single point, 2 runs (26 atoms): 32 s (50 k-points) and 51 s (60 k-points) on 4 vCPUs (Intel Xeon).", "r²SCAN relaxation in a fixed cell, 2 runs (8 k-points, cell with vacuum): 60 s (78 atoms, 8 steps) and 2.1 min (130 atoms, 9 steps) on 16 vCPUs (Intel Xeon).", "r²SCAN single point with band energies (130 atoms, 10 k-points, bands at 22 k-points, cell with vacuum): 5.7 min on 16 vCPUs (Intel Xeon).", "r²SCAN single point with band energies (26 atoms, 30 k-points, bands at 1 k-point): 27 s on 4 vCPUs (Intel Xeon).", "HSE06 single point with band energies (26 atoms, 30 k-points, bands at 3 k-points): 29 s on 16 vCPUs (AMD EPYC).", "HSE06 single point (78 atoms, 3 k-points, cell with vacuum): 37 s on 16 vCPUs (AMD EPYC).", "Together these used 8.8 vCPU-hours.", "These runs were for 3 cuts of its faces together."]}}